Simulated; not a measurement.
{"formula": "KTeOF3", "space_group": "P2_1", "property": "lattice thermal conductivity", "of": {"temperature_K": 300}, "method": {"name": "the phonons' Boltzmann equation by relaxation times, with three-phonon and isotope scattering, and wave-like tunnelling between branches, on forces from r²SCAN", "program": "The DFT code and phono3py 4.13, with our own scripts for the force constants", "known_error": "In our tests near 300 K, some in PBEsol, crystals that were too anharmonic for this method or had imaginary modes came out at 0.3 to 4 times the measured value."}, "notes": ["The crystal is taken as perfectly ordered, and any mixing of its elements on one kind of site, as in a solid solution, would usually lower the conductivity, and greatly if their masses differ widely.", "Wavevectors q are in the reciprocal axes of the conventional cell.", "The values leave out spin–orbit coupling.", "The remaining notes are on the crystal's structure and ground state.", "The gap of a halide in r²SCAN is typically 25 to 35% too narrow, by our tests."], "caution": "Some of these results are doubtful; see the notes after them.", "structure": {"cell": {"a": 6.239, "b": 4.731, "c": 7.937, "beta": 100.34}, "sites": [["K", "2a", 0.1469, 0, 0.3308], ["Te", "2a", 0.3478, -0.0466, 0.7997], ["O", "2a", 0.0852, 0.0188, 0.671], ["F", "2a", 0.249, 0.0327, 1.0221], ["F", "2a", 0.286, 0.5725, 0.8617], ["F", "2a", 0.5544, 0.243, 0.3959]], "relaxed_in": "r²SCAN", "starting_structure": "a calculated one from the Materials Project"}, "values": {"conductivity_W_per_m_K": null}, "ground_state": {"method": "r²SCAN", "program": "dft", "energy_above_hull_meV_per_atom": 84, "magnetic_order": "none"}, "notes_on_the_results": {"notes": ["The conductivity isn't settled, since the fitted force constants give imaginary phonons, among them a long sound wave of 4i cm⁻¹ at q = (0, 1/12, 0) (in the Brillouin zone of P2_1), with 52% of its kinetic energy on Te, 25% on F and 16% on K, which may be the fit's error or a real instability.", "With the imaginary modes simply left out, phono3py gives 0.60 W/(m K) at 300 K, as a mean over directions, with principal values from 0.45 to 0.69. That is by relaxation times and tunnelling, and without four-phonon scattering. It may be far off, and counts as no value. In our test in DFT, five real crystals with modes of up to 110i cm⁻¹ came out at 0.3 to 1.9 times their measured conductivities.", "In its harmonic spectrum, by frozen waves, a mode at Γ or on the zone's boundary is too soft, beside the calculation's noise, to be sure of its frequency or that it's real.", "The remaining notes are on the crystal's structure and ground state.", "The crystal's relaxation moved far from the starting structure.", "The crystal lies 84 meV per atom above another structure of this formula, a measured one (COD 1536507) in space group P4_2/n."]}, "run_times": {"this_property": ["Drawing of randomly displaced supercells: 1 s on 4 vCPUs (AMD EPYC).", "r²SCAN single point, 82 runs: from 4 s to 27 s (both of those: 60 atoms, 4 k-points) on 16 vCPUs, summing to 14 min.", "r²SCAN single point, 64 runs: from 7 s (36 atoms, 4 k-points) to 23 s (36 atoms, 2×2×2 k-mesh) on 4 vCPUs, summing to 16 min.", "r²SCAN DFPT permittivity and Born charges with their ground state (12 atoms, 48 k-points, further k-points of its own for the field's response): 12 s on 16 vCPUs (Intel Xeon).", "phono3py, harmonic phonons, after a fit of force constants to given forces (12 atoms, 693 q-points): 2.4 min on 16 vCPUs (AMD EPYC).", "phono3py, phonon Boltzmann transport by relaxation times with three-phonon scattering, after a fit of force constants to given forces (12 atoms, 693 q-points): 3.7 min on 16 vCPUs (AMD EPYC).", "Together these used 6.3 vCPU-hours."]}}